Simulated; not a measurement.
{"material": "Nb₆C₅ on GaN(000-1)", "family": "contacts to nitride semiconductors", "design": {"semiconductor": "GaN", "face": "(000-1)", "contact": "Nb6C5"}, "name": "Nb₆C₅ on GaN(000-1)", "semiconductor": "GaN", "semiconductor_face": "(000-1)", "contact": "Nb6C5", "contact_structure": "relaxed from COD 1536531", "contact_space_group": "C2/m", "spin": "none, so any magnetic order is left out", "terminating_element": null, "segregated_element": null, "method": "Periodic cells of alternating semiconductor and contact, each with two interfaces and its own orientation of the contact, which takes the strain. The learned potential PET-MAD chose each cell's endings and arrangement. Our DFT code then relaxed all but the semiconductor's middle in r²SCAN (PAW, 480 eV). A barrier joins r²SCAN's Fermi level to the bulk's HSE06 band edges through the electrostatic potential in that middle, with spin–orbit coupling in the valence edge. It is the named face's, and the interface energy is the mean of that face's and the opposite one's. The interface energy is against the bulk semiconductor and the strained contact, whose strain energy is the learned potential's, at the chemical potentials given, which are in the middle of any range that is left free, and against the pure element for any added atoms. That with no reservoir has each cell at the potentials that favour it least, of those that the two crystals allow. A relaxation has settled once its forces are under 0.12 eV/Å and the next step promises under 0.03 eV, or once they are under 0.35 eV/Å and two steps have gained under 0.03 eV.", "check_against_measurements": {"summary": "This method failed its comparison with measurements on such contacts. Against published electron barriers of 13 contacts on GaN and AlN, it was 1.16 eV off (root mean square), though studies of n-type and p-type layers differ by more than that among themselves. Within one study, the difference between two contacts was 1.00 eV off, which is worse than the 0.42 eV of predicting none. AlGaN₂, BN, most compounds and interface energies are unchecked. That comparison came before the search was made to favour stoichiometric faces, and a rerun of most of its cases was still worse than predicting none. The calculated gaps of GaN and AlN are 3.15 and 5.61 eV, against a measured 3.43 (Liu et al., MRS Proceedings) and 6.02 (Physical Review B 82, 075208, 2010). So these values are this method's, and aren't known to be a real contact's.", "properties": {}}, "notes": ["on this polar face the barrier is rough, as the potential's slope in the semiconductor's middle is followed in a straight line to the face", "every interface is clean and at 0 K; the search lets the outer 3 to 4 Å of each crystal mix, which for a reactive metal can take up most or all of the contact, as that may be only 11 Å thick", "the search is short and can miss the lowest arrangement, and the barriers have no image lowering or band bending", "the k-mesh is shifted to leave out the zone's centre, so states at a band's very edge aren't sampled; a negative barrier means that the Fermi level lies in the band, and its size is rough", "VASP supplied the band edges' small steps from the k-mesh to the true extrema, and the spin–orbit shift", "in choosing the cells, any more or less N than a stoichiometric face has was priced at whichever end of the semiconductor's range of chemical potentials favours it least", "the search could add or remove outer atoms, so the element that meets the contact needn't be the one that usually ends this face"], "caution": "Some of these results are doubtful; see the notes after them.", "electron_barrier_eV": 0.84, "hole_barrier_eV": 2.32, "hse06_band_gap_eV": 3.15, "interface_energy_J_per_m2": 0.01, "interface_energy_with_no_reservoir_J_per_m2": 1.33, "values_are": "means over the cells", "cells_without_a_result": 0, "barrier_standard_error_eV": 0.19, "barrier_standard_error_is": "from the 0.27 eV by which such a contact's cells usually scatter", "chemical_potentials_against_the_elements_eV": {"Ga": -0.65, "N": -0.65, "Nb": -0.69, "C": -0.83}, "cells": [{"contact_face": "(001)", "contact_strains_percent": [0.8, 0.6], "area_angstrom2": 26.4, "formula": "C15Ga24N28Nb21", "electron_barrier_eV": 0.85, "hole_barrier_eV": 2.3, "interface_energy_J_per_m2": -0.2, "rough_electron_barrier_at_the_opposite_face_eV": 1.38, "k_mesh": [6, 6, 1], "largest_force_eV_per_angstrom": 0.022, "relaxation_settled": true, "thickest_mixed_layer_angstrom": 1.2, "contact_atoms": 36, "contact_atoms_over_3.6_angstrom_from_the_semiconductors": 19, "structure_from_the_learned_potential": {"lattice_angstrom": [[4.783, 2.761, 0.0], [-4.783, 2.761, 0.0], [-0.016, 1.832, 39.28]], "species": ["Nb", "Nb", "Nb", "C", "C", "C", "Nb", "Nb", "Nb", "N", "N", "N", "Ga", "Ga", "Ga", "N", "N", "N", "Ga", "Ga", "Ga", "N", "N", "N", "Ga", "Ga", "Ga", "N", "N", "N", "Ga", "Ga", "Ga", "N", "N", "N", "Ga", "Ga", "Ga", "N", "N", "N", "Ga", "Ga", "Ga", "N", "N", "N", "Ga", "Ga", "Ga", "N", "N", "N", "Ga", "Ga", "Ga", "N", "N", "N", "Nb", "Nb", "Nb", "C", "C", "N", "Nb", "Nb", "Nb", "C", "C", "C", "Nb", "Nb", "Nb", "C", "C", "Nb", "Nb", "Nb", "C", "C", "C", "Nb", "Nb", "Nb", "C", "C"], "cartesian_positions_angstrom": [[3.09, 3.622, -13.653], [0.001, 3.787, -13.644], [-3.093, 3.625, -13.644], [1.596, 2.759, -12.422], [-1.598, 2.759, -12.42], [-0.0, 5.514, -12.419], [-0.0, 1.835, -11.192], [3.19, 1.836, -11.096], [-3.188, 1.835, -11.091], [3.187, 3.677, -10.027], [0.001, 3.678, -10.027], [-3.186, 3.675, -10.028], [1.592, 0.92, -8.086], [-1.591, 0.919, -8.085], [0.0, 3.676, -8.086], [1.595, 2.759, -7.464], [-1.595, 2.759, -7.464], [0.0, -0.004, -7.465], [-1.594, 2.761, -5.506], [0.0, -0.001, -5.506], [1.595, 2.761, -5.506], [-3.189, 3.681, -4.875], [3.188, 3.681, -4.875], [-0.0, 3.68, -4.875], [-3.188, 3.682, -2.917], [3.188, 3.682, -2.917], [0.0, 3.682, -2.917], [-1.594, 2.761, -2.277], [0.0, 0.0, -2.277], [1.594, 2.761, -2.277], [-1.594, 2.761, -0.32], [0.0, 0.0, -0.32], [1.594, 2.761, -0.32], [-3.188, 3.682, 0.32], [3.188, 3.682, 0.32], [0.0, 3.682, 0.32], [-3.188, 3.682, 2.277], [3.188, 3.682, 2.277], [0.0, 3.682, 2.277], [-1.594, 2.761, 2.917], [0.0, 0.0, 2.917], [1.594, 2.761, 2.917], [-1.593, 2.764, 4.86], [0.001, 0.003, 4.861], [1.595, 2.764, 4.861], [-3.187, 3.683, 5.512], [3.189, 3.684, 5.512], [-0.0, 3.684, 5.512], [-3.186, 3.684, 7.45], [-1.594, 0.926, 7.45], [-0.001, 3.684, 7.45], [-4.783, 2.764, 8.102], [1.594, 2.764, 8.102], [-1.594, 2.764, 8.113], [1.596, 2.765, 10.031], [0.003, 5.526, 10.031], [-1.591, 2.765, 10.049], [0.013, 3.692, 10.689], [3.19, 3.674, 10.689], [1.586, 0.929, 10.69], [-1.605, 0.974, 12.783], [-3.141, 3.643, 12.784], [-0.033, 3.663, 12.787], [0.002, 5.518, 13.883], [1.593, 2.759, 13.884], [-1.59, 2.758, 13.99], [3.18, 1.897, 15.274], [0.048, 1.796, 15.273], [1.531, 4.56, 15.359], [-0.011, 3.67, 16.591], [1.596, 0.907, 16.589], [3.181, 3.681, 16.589], [-1.498, 2.814, 17.821], [1.586, 2.631, 17.834], [4.669, 2.815, 17.836], [-1.597, 4.591, 19.154], [-0.007, 1.838, 19.154], [3.276, 3.616, 20.46], [1.584, 1.023, 20.462], [-0.103, 3.619, 20.522], [-1.605, 2.751, 21.73], [4.77, 2.756, 21.731], [1.585, 2.746, 21.732], [-3.108, 1.885, 22.933], [-0.013, 1.719, 23.0], [3.078, 1.886, 23.0], [-3.206, 3.663, 24.303], [3.166, 3.67, 24.304]]}, "structure_relaxed_in_r2scan": {"lattice_angstrom": [[4.783, 2.761, 0.0], [-4.783, 2.761, 0.0], [-0.018, 1.832, 39.252]], "species": ["Nb", "Nb", "Nb", "C", "C", "C", "Nb", "Nb", "Nb", "N", "N", "N", "Ga", "Ga", "Ga", "N", "N", "N", "Ga", "Ga", "Ga", "N", "N", "N", "Ga", "Ga", "Ga", "N", "N", "N", "Ga", "Ga", "Ga", "N", "N", "N", "Ga", "Ga", "Ga", "N", "N", "N", "Ga", "Ga", "Ga", "N", "N", "N", "Ga", "Ga", "Ga", "N", "N", "N", "Ga", "Ga", "Ga", "N", "N", "N", "Nb", "Nb", "Nb", "C", "C", "N", "Nb", "Nb", "Nb", "C", "C", "C", "Nb", "Nb", "Nb", "C", "C", "Nb", "Nb", "Nb", "C", "C", "C", "Nb", "Nb", "Nb", "C", "C"], "cartesian_positions_angstrom": [[3.084, 3.621, -13.638], [-0.002, 3.816, -13.629], [-3.078, 3.617, -13.63], [1.592, 2.761, -12.411], [-1.593, 2.763, -12.408], [0.003, 5.526, -12.406], [-0.002, 1.834, -11.218], [3.202, 1.844, -11.1], [-3.189, 1.854, -11.098], [3.182, 3.679, -10.026], [-0.0, 3.69, -10.025], [-3.183, 3.68, -10.024], [1.592, 0.922, -8.092], [-1.593, 0.921, -8.093], [-0.0, 3.678, -8.093], [1.595, 2.761, -7.458], [-1.595, 2.761, -7.458], [-0.0, -0.001, -7.458], [-1.594, 2.761, -5.508], [-0.0, -0.0, -5.508], [1.594, 2.761, -5.507], [-3.189, 3.681, -4.868], [3.188, 3.682, -4.867], [-0.0, 3.681, -4.867], [-3.188, 3.682, -2.917], [3.188, 3.682, -2.917], [0.0, 3.682, -2.917], [-1.594, 2.761, -2.277], [0.0, 0.0, -2.277], [1.594, 2.761, -2.277], [-1.594, 2.761, -0.32], [0.0, 0.0, -0.32], [1.594, 2.761, -0.32], [-3.188, 3.682, 0.32], [3.188, 3.682, 0.32], [0.0, 3.682, 0.32], [-3.188, 3.682, 2.277], [3.188, 3.682, 2.277], [0.0, 3.682, 2.277], [-1.594, 2.761, 2.917], [0.0, 0.0, 2.917], [1.594, 2.761, 2.917], [-1.594, 2.761, 4.867], [0.001, -0.0, 4.868], [1.595, 2.761, 4.868], [-3.187, 3.681, 5.508], [3.189, 3.681, 5.508], [0.0, 3.681, 5.508], [-3.186, 3.68, 7.458], [-1.593, 0.921, 7.458], [-0.0, 3.68, 7.459], [-4.782, 2.76, 8.095], [1.596, 2.76, 8.094], [-1.593, 2.76, 8.102], [1.596, 2.759, 10.049], [0.0, 5.521, 10.05], [-1.592, 2.76, 10.065], [0.009, 3.685, 10.69], [3.189, 3.672, 10.691], [1.588, 0.923, 10.691], [-1.593, 0.959, 12.82], [-3.151, 3.659, 12.818], [-0.04, 3.65, 12.818], [0.004, 5.516, 13.907], [1.592, 2.768, 13.914], [-1.599, 2.755, 14.002], [3.183, 1.868, 15.24], [0.022, 1.825, 15.243], [1.558, 4.584, 15.317], [0.01, 3.686, 16.578], [1.589, 0.9, 16.571], [3.166, 3.686, 16.57], [-1.483, 2.825, 17.81], [1.584, 2.614, 17.826], [4.651, 2.822, 17.818], [-1.598, 4.591, 19.132], [-0.007, 1.844, 19.133], [3.272, 3.613, 20.43], [1.574, 1.026, 20.431], [-0.11, 3.619, 20.494], [-1.602, 2.755, 21.704], [4.766, 2.749, 21.706], [1.578, 2.752, 21.701], [-3.097, 1.894, 22.892], [-0.008, 1.706, 22.974], [3.067, 1.903, 22.97], [-3.206, 3.66, 24.266], [3.161, 3.677, 24.267]]}}, {"contact_face": "(13-1)", "contact_strains_percent": [1.0, 0.6], "area_angstrom2": 52.8, "formula": "C25Ga48N54Nb36", "electron_barrier_eV": 0.82, "hole_barrier_eV": 2.33, "interface_energy_J_per_m2": 0.22, "rough_electron_barrier_at_the_opposite_face_eV": 1.0, "k_mesh": [4, 4, 1], "largest_force_eV_per_angstrom": 0.116, "relaxation_settled": true, "thickest_mixed_layer_angstrom": 0.0, "contact_atoms": 61, "contact_atoms_over_3.6_angstrom_from_the_semiconductors": 41, "structure_from_the_learned_potential": {"lattice_angstrom": [[-3.188, 5.523, 0.0], [-6.377, -5.523, 0.0], [-0.019, -1.834, 36.675]], "species": ["Nb", "Nb", "Nb", "Nb", "Nb", "Nb", "C", "C", "C", "C", "C", "Nb", "Nb", "Nb", "Nb", "Nb", "Nb", "N", "N", "N", "N", "N", "N", "Ga", "Ga", "Ga", "Ga", "Ga", "Ga", "N", "N", "N", "N", "N", "N", "Ga", "Ga", "Ga", "Ga", "Ga", "Ga", "N", "N", "N", "N", "N", "N", "Ga", "Ga", "Ga", "Ga", "Ga", "Ga", "N", "N", "N", "N", "N", "N", "Ga", "Ga", "Ga", "Ga", "Ga", "Ga", "N", "N", "N", "N", "N", "N", "Ga", "Ga", "Ga", "Ga", "Ga", "Ga", "N", "N", "N", "N", "N", "N", "Ga", "Ga", "Ga", "Ga", "Ga", "Ga", "N", "N", "N", "N", "N", "N", "Ga", "Ga", "Ga", "Ga", "Ga", "Ga", "N", "N", "N", "N", "N", "N", "Ga", "Ga", "Ga", "Ga", "Ga", "Ga", "N", "N", "N", "N", "N", "N", "Nb", "Nb", "Nb", "Nb", "Nb", "Nb", "C", "C", "C", "C", "C", "Nb", "Nb", "Nb", "Nb", "Nb", "Nb", "C", "C", "C", "C", "C", "Nb", "Nb", "Nb", "Nb", "Nb", "Nb", "C", "C", "C", "C", "C", "Nb", "Nb", "Nb", "Nb", "Nb", "Nb", "C", "C", "C", "C", "C"], "cartesian_positions_angstrom": [[-1.506, 0.972, -13.753], [-3.174, -1.905, -13.774], [-4.865, 0.93, -13.729], [-6.304, -1.857, -13.614], [-3.256, 3.633, -13.616], [-7.97, 0.97, -13.611], [-4.785, -2.754, -12.406], [-0.018, -0.013, -12.41], [-4.768, 2.761, -12.393], [-1.6, 2.749, -12.396], [-6.356, -0.005, -12.396], [-7.959, -0.894, -11.196], [-6.395, -3.728, -11.148], [-6.377, 1.835, -11.143], [-1.507, -0.965, -11.056], [-3.176, 1.932, -11.051], [-4.887, -0.984, -11.014], [-3.189, -1.791, -10.054], [-4.736, 0.886, -10.053], [-1.648, 0.884, -10.045], [-7.963, 0.924, -10.025], [-6.371, -1.844, -10.007], [-3.196, 3.675, -10.005], [-3.189, -1.839, -8.104], [-7.968, 0.919, -8.097], [-4.779, 0.914, -8.101], [-1.599, 0.912, -8.096], [-6.379, -1.845, -8.059], [-3.184, 3.683, -8.039], [-4.788, 2.755, -7.474], [-6.378, -5.517, -7.464], [-4.778, -2.763, -7.466], [-1.594, 2.75, -7.461], [-6.375, 0.0, -7.466], [-3.189, -0.004, -7.465], [-6.375, 0.002, -5.506], [-4.788, 2.758, -5.508], [-4.778, -2.761, -5.507], [-3.189, -0.002, -5.508], [-7.97, -2.765, -5.497], [0.0, 0.004, -5.501], [-7.97, 0.92, -4.876], [-3.187, -1.841, -4.875], [-6.375, -1.841, -4.879], [-4.782, 0.92, -4.876], [-3.191, 3.68, -4.881], [-1.597, 0.918, -4.875], [-7.971, 0.92, -2.917], [-3.188, -1.841, -2.917], [-6.377, -1.841, -2.917], [-4.783, 0.92, -2.917], [-3.188, 3.682, -2.917], [-1.594, 0.92, -2.917], [-6.377, 0.0, -2.277], [-4.783, 2.761, -2.277], [-4.783, -2.761, -2.277], [-3.188, 0.0, -2.277], [-7.971, -2.761, -2.277], [0.0, 0.0, -2.277], [-6.377, 0.0, -0.32], [-4.783, 2.761, -0.32], [-4.783, -2.761, -0.32], [-3.188, 0.0, -0.32], [-7.971, -2.761, -0.32], [0.0, 0.0, -0.32], [-7.971, 0.92, 0.32], [-3.188, -1.841, 0.32], [-6.377, -1.841, 0.32], [-4.783, 0.92, 0.32], [-3.188, 3.682, 0.32], [-1.594, 0.92, 0.32], [-7.971, 0.92, 2.277], [-3.188, -1.841, 2.277], [-6.377, -1.841, 2.277], [-4.783, 0.92, 2.277], [-3.188, 3.682, 2.277], [-1.594, 0.92, 2.277], [-6.377, 0.0, 2.917], [-4.783, 2.761, 2.917], [-4.783, -2.761, 2.917], [-3.188, 0.0, 2.917], [-7.971, -2.761, 2.917], [0.0, 0.0, 2.917], [-6.376, 0.003, 4.861], [-4.782, 2.763, 4.861], [-4.782, -2.759, 4.862], [-3.189, 0.003, 4.861], [-7.969, -2.758, 4.86], [0.002, 0.003, 4.86], [-7.97, 0.922, 5.516], [-3.188, -1.838, 5.51], [-6.377, -1.837, 5.516], [-4.784, 0.922, 5.516], [-3.188, 3.684, 5.51], [-1.594, 0.923, 5.508], [-1.594, 0.924, 7.444], [-3.188, -1.837, 7.446], [-3.188, 3.685, 7.447], [-6.377, -1.834, 7.456], [-7.968, 0.923, 7.456], [-4.785, 0.922, 7.457], [-0.002, 0.004, 8.101], [-1.595, 2.763, 8.101], [-4.782, -2.757, 8.103], [-4.783, 2.766, 8.101], [-3.186, 0.003, 8.102], [-6.378, 0.002, 8.13], [-4.775, -2.753, 10.032], [-0.009, 0.004, 10.031], [-1.6, 2.754, 10.031], [-4.779, 2.777, 10.031], [-3.174, 0.0, 10.033], [-6.375, 0.003, 10.07], [-4.758, 0.937, 10.674], [-3.184, 3.689, 10.682], [-7.992, 0.934, 10.684], [-3.187, -1.836, 10.686], [-6.379, -1.862, 10.687], [-1.593, 0.922, 10.701], [-4.876, 0.878, 12.745], [-7.844, 0.858, 12.754], [-6.368, -1.699, 12.758], [-3.169, 3.696, 12.784], [-3.202, -1.869, 12.8], [-1.605, 0.906, 12.814], [-7.95, -2.766, 13.882], [-9.546, 0.019, 13.893], [-4.802, -2.773, 13.897], [-3.198, 0.002, 13.904], [-4.77, 2.752, 13.93], [-6.294, -3.634, 15.18], [-3.267, 1.839, 15.209], [-1.596, -0.976, 15.22], [-4.695, -0.928, 15.32], [-8.054, -0.975, 15.335], [-6.381, 1.89, 15.366], [-7.978, 0.915, 16.537], [-3.186, -1.844, 16.557], [-3.197, 3.67, 16.549], [-6.376, -1.843, 16.546], [-4.782, 0.92, 16.553], [-6.382, -0.063, 17.747], [-4.696, 2.808, 17.772], [-4.881, -2.761, 17.777], [-9.476, -0.002, 17.884], [-3.285, -0.055, 17.905], [-7.98, -2.708, 17.928], [-3.197, 1.837, 19.122], [-7.982, -0.925, 19.12], [-4.792, -0.924, 19.127], [-1.596, -0.921, 19.134], [-6.381, -3.679, 19.134], [-1.604, 0.859, 20.318], [-6.291, -1.786, 20.346], [-3.294, 3.684, 20.362], [-4.697, 0.919, 20.469], [-8.078, 0.868, 20.487], [-3.202, -1.782, 20.509], [-4.799, -2.764, 21.706], [-3.203, -0.002, 21.699], [-0.016, 0.001, 21.705], [-6.381, 0.005, 21.711], [-4.795, 2.764, 21.711]]}, "structure_relaxed_in_r2scan": {"lattice_angstrom": [[-3.188, 5.523, 0.0], [-6.377, -5.523, 0.0], [-0.022, -1.834, 36.666]], "species": ["Nb", "Nb", "Nb", "Nb", "Nb", "Nb", "C", "C", "C", "C", "C", "Nb", "Nb", "Nb", "Nb", "Nb", "Nb", "N", "N", "N", "N", "N", "N", "Ga", "Ga", "Ga", "Ga", "Ga", "Ga", "N", "N", "N", "N", "N", "N", "Ga", "Ga", "Ga", "Ga", "Ga", "Ga", "N", "N", "N", "N", "N", "N", "Ga", "Ga", "Ga", "Ga", "Ga", "Ga", "N", "N", "N", "N", "N", "N", "Ga", "Ga", "Ga", "Ga", "Ga", "Ga", "N", "N", "N", "N", "N", "N", "Ga", "Ga", "Ga", "Ga", "Ga", "Ga", "N", "N", "N", "N", "N", "N", "Ga", "Ga", "Ga", "Ga", "Ga", "Ga", "N", "N", "N", "N", "N", "N", "Ga", "Ga", "Ga", "Ga", "Ga", "Ga", "N", "N", "N", "N", "N", "N", "Ga", "Ga", "Ga", "Ga", "Ga", "Ga", "N", "N", "N", "N", "N", "N", "Nb", "Nb", "Nb", "Nb", "Nb", "Nb", "C", "C", "C", "C", "C", "Nb", "Nb", "Nb", "Nb", "Nb", "Nb", "C", "C", "C", "C", "C", "Nb", "Nb", "Nb", "Nb", "Nb", "Nb", "C", "C", "C", "C", "C", "Nb", "Nb", "Nb", "Nb", "Nb", "Nb", "C", "C", "C", "C", "C"], "cartesian_positions_angstrom": [[-1.493, 0.975, -13.747], [-3.169, -1.902, -13.738], [-4.868, 0.929, -13.69], [-6.293, -1.854, -13.577], [-3.259, 3.624, -13.576], [-7.952, 0.995, -13.578], [-4.771, -2.74, -12.378], [-0.024, -0.013, -12.411], [-4.789, 2.759, -12.387], [-1.602, 2.756, -12.402], [-6.351, -0.002, -12.39], [-7.952, -0.868, -11.208], [-6.414, -3.719, -11.177], [-6.369, 1.848, -11.17], [-1.521, -0.963, -11.044], [-3.182, 1.936, -11.057], [-4.895, -0.991, -11.032], [-3.172, -1.778, -10.032], [-4.725, 0.886, -10.039], [-1.67, 0.873, -10.037], [-7.973, 0.924, -10.035], [-6.4, -1.852, -10.017], [-3.187, 3.684, -10.02], [-3.188, -1.831, -8.102], [-7.968, 0.924, -8.121], [-4.773, 0.913, -8.108], [-1.609, 0.909, -8.103], [-6.376, -1.84, -8.082], [-3.189, 3.683, -8.061], [-4.785, 2.757, -7.461], [-6.379, -5.518, -7.465], [-4.78, -2.76, -7.46], [-1.594, 2.755, -7.463], [-6.376, 0.004, -7.461], [-3.19, -0.001, -7.438], [-6.378, 0.001, -5.513], [-4.787, 2.757, -5.51], [-4.782, -2.763, -5.512], [-3.191, -0.002, -5.501], [-7.971, -2.765, -5.506], [-0.001, 0.002, -5.511], [-7.973, 0.92, -4.868], [-3.19, -1.844, -4.864], [-6.378, -1.842, -4.87], [-4.786, 0.92, -4.864], [-3.19, 3.681, -4.871], [-1.594, 0.92, -4.865], [-7.971, 0.92, -2.917], [-3.188, -1.841, -2.917], [-6.377, -1.841, -2.917], [-4.783, 0.92, -2.917], [-3.188, 3.682, -2.917], [-1.594, 0.92, -2.917], [-6.377, 0.0, -2.277], [-4.783, 2.761, -2.277], [-4.783, -2.761, -2.277], [-3.188, 0.0, -2.277], [-7.971, -2.761, -2.277], [0.0, 0.0, -2.277], [-6.377, 0.0, -0.32], [-4.783, 2.761, -0.32], [-4.783, -2.761, -0.32], [-3.188, 0.0, -0.32], [-7.971, -2.761, -0.32], [0.0, 0.0, -0.32], [-7.971, 0.92, 0.32], [-3.188, -1.841, 0.32], [-6.377, -1.841, 0.32], [-4.783, 0.92, 0.32], [-3.188, 3.682, 0.32], [-1.594, 0.92, 0.32], [-7.971, 0.92, 2.277], [-3.188, -1.841, 2.277], [-6.377, -1.841, 2.277], [-4.783, 0.92, 2.277], [-3.188, 3.682, 2.277], [-1.594, 0.92, 2.277], [-6.377, 0.0, 2.917], [-4.783, 2.761, 2.917], [-4.783, -2.761, 2.917], [-3.188, 0.0, 2.917], [-7.971, -2.761, 2.917], [0.0, 0.0, 2.917], [-6.378, -0.002, 4.87], [-4.784, 2.757, 4.871], [-4.784, -2.764, 4.871], [-3.191, -0.003, 4.87], [-7.971, -2.763, 4.87], [-0.0, -0.003, 4.87], [-7.971, 0.917, 5.508], [-3.19, -1.844, 5.505], [-6.378, -1.842, 5.509], [-4.785, 0.916, 5.509], [-3.189, 3.679, 5.503], [-1.595, 0.918, 5.502], [-1.596, 0.916, 7.454], [-3.186, -1.843, 7.459], [-3.188, 3.677, 7.456], [-6.377, -1.841, 7.465], [-7.97, 0.916, 7.463], [-4.783, 0.916, 7.466], [-0.0, -0.003, 8.088], [-1.594, 2.756, 8.089], [-4.783, -2.765, 8.092], [-4.78, 2.758, 8.087], [-3.187, -0.003, 8.089], [-6.379, -0.003, 8.112], [-4.764, -2.75, 10.049], [-0.019, -0.003, 10.043], [-1.606, 2.741, 10.045], [-4.784, 2.771, 10.05], [-3.176, -0.009, 10.054], [-6.372, 0.002, 10.083], [-4.766, 0.928, 10.673], [-3.183, 3.683, 10.671], [-7.994, 0.928, 10.684], [-3.182, -1.843, 10.67], [-6.38, -1.864, 10.677], [-1.594, 0.914, 10.686], [-4.838, 0.893, 12.764], [-7.881, 0.878, 12.748], [-6.348, -1.735, 12.745], [-3.167, 3.686, 12.792], [-3.211, -1.864, 12.844], [-1.613, 0.912, 12.851], [-7.959, -2.749, 13.925], [-9.546, 0.016, 13.932], [-4.779, -2.758, 13.953], [-3.19, 0.002, 13.939], [-4.772, 2.773, 13.952], [-6.298, -3.618, 15.182], [-3.267, 1.838, 15.217], [-1.597, -0.961, 15.226], [-4.678, -0.915, 15.339], [-8.073, -0.975, 15.346], [-6.382, 1.899, 15.382], [-7.981, 0.915, 16.538], [-3.187, -1.837, 16.573], [-3.183, 3.678, 16.566], [-6.379, -1.837, 16.544], [-4.777, 0.929, 16.572], [-6.385, -0.054, 17.725], [-4.685, 2.825, 17.768], [-4.888, -2.766, 17.777], [-9.477, 0.015, 17.898], [-3.283, -0.055, 17.922], [-7.971, -2.699, 17.945], [-3.206, 1.842, 19.117], [-7.98, -0.91, 19.131], [-4.784, -0.92, 19.126], [-1.611, -0.928, 19.127], [-6.379, -3.667, 19.156], [-1.611, 0.866, 20.302], [-6.281, -1.766, 20.335], [-3.31, 3.681, 20.353], [-4.687, 0.934, 20.497], [-8.094, 0.864, 20.503], [-3.195, -1.765, 20.544], [-4.808, -2.759, 21.684], [-3.197, 0.012, 21.698], [-0.029, 0.01, 21.687], [-6.388, 0.009, 21.712], [-4.795, 2.777, 21.704]]}}], "notes_on_the_results": {"notes": ["in cells 1 and 2 the two interfaces together hold much more N than the semiconductor's formula gives, as the search could add and remove atoms; a real contact with less N to draw on could have another barrier", "a negative interface energy may mean that the two crystals gain by reacting, or may come from where a free chemical potential was put in its range. The barrier is that of the arrangements found, and another search could give a different one", "the search could add or remove atoms at the chemical potentials given, as if from a reservoir, and the interface energy includes what that gained; had the two crystals been their only source, with pure elements left over, the same cells would give 1.33 J/m², or less if those elements reacted in turn"]}, "run_times": ["structure search with the learned potential PET-MAD, 2 runs (88 to 163 atoms): 444 to 798 s each on 16 vCPUs (AMD EPYC).", "r²SCAN relaxation in our DFT code, 2 runs (88 to 163 atoms): 171 to 194 s each on 16 vCPUs (AMD EPYC, Intel Xeon).", "r²SCAN single point in our DFT code (88 atoms): 307 s on 16 vCPUs (AMD EPYC).", "r²SCAN single point in our DFT code (163 atoms): 180 s on 16 vCPUs (AMD EPYC)."]}